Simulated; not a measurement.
{"formula": "Sb(TeO3)Cl", "space_group": "Pnma", "property": "effective masses", "method": {"name": "r²SCAN+rVV10 without spin–orbit coupling or phonons, as the bare bands' conductivity masses, averaged over each edge's carriers at 300 K", "program": "The DFT code and BoltzTraP2 26.3.1", "known_error": "In our tests against HSE06 with spin–orbit coupling, r²SCAN's mean masses were 8% off for the electrons of 12 semiconductors and 13% off for the holes of nine, which were mostly too light."}, "notes": ["The layers lie in the bc plane.", "A carrier's mass is the harmonic mean over directions.", "The distance to the next band is the least at one k-point, among the states within 0.1 eV of the edge.", "Spin–orbit coupling on its heavy atoms can change the masses markedly.", "Coordinates of k are in the reciprocal axes of the conventional cell.", "The remaining notes are on the crystal's structure and ground state.", "The gap in r²SCAN+rVV10 is typically 20 to 30% too narrow, by our tests."], "values": {"electron_mass_mₑ": 1.1, "electron_masses_by_direction_mₑ": {"along b": 0.66, "along c": 1.7, "along a": 1.9}, "electron_mass_within_layers_mₑ": 0.95, "electron_density_of_states_mass_mₑ": 2.8, "effective_density_of_conduction_states_at_300_K_per_cm3": 1.2e+20, "conduction_bottom_at": "near k = (0.22, 0, 0.41)", "distance_to_the_next_conduction_band_eV": 0.0, "hole_mass_mₑ": 2.1, "hole_masses_by_direction_mₑ": {"along a": 1.1, "along c": 2.4, "along b": 14}, "hole_mass_within_layers_mₑ": 4.0, "hole_density_of_states_mass_mₑ": 3.6, "effective_density_of_valence_states_at_300_K_per_cm3": 1.7e+20, "valence_top_at": "Γ", "distance_to_the_next_valence_band_eV": 0.0}, "structure": {"cell": {"a": 11.17, "b": 5.409, "c": 7.197}, "sites": [["Sb", "4c", 0.2487, 0.25, 0.0773], ["Te", "4c", 0.4297, 0.25, 0.6761], ["Cl", "4c", 0.0787, 0.25, 0.4003], ["O", "4c", 0.2798, 0.25, 0.8003], ["O", "8d", 0.1249, 0.5027, 0.0075]], "relaxed_in": "r²SCAN+rVV10", "starting_structure": "a calculated one from the Materials Project"}, "ground_state": {"method": "r²SCAN+rVV10", "program": "dft", "energy_above_hull_meV_per_atom": 0, "magnetic_order": "none"}, "run_times": {"this_property": ["r²SCAN+rVV10 single point with band energies, 6 runs (24 atoms, 24 k-points): from 16 s (bands at 36 k-points) to 50 s (bands at 320 k-points) on 16 vCPUs (AMD EPYC), summing to 3.1 min.", "r²SCAN+rVV10 single point with band energies (24 atoms, 24 k-points, bands at 1 k-point): 18 s on 4 vCPUs (AMD EPYC).", "BoltzTraP2, band interpolation and Boltzmann transport (24 atoms, 12 bands, 513 irreducible k-points): 15 s on 4 vCPUs (AMD EPYC).", "Together these used 51 vCPU-minutes."]}}